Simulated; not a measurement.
{"formula": "BaRhIrSi2", "space_group": "I-4m2", "property": "relaxed structure and formation energy", "method": {"name": "r²SCAN", "program": "our DFT code", "known_error": "On alloys and other crystals with few anions or none in our tests, it missed measured formation enthalpies by 0.05 eV per atom and volumes by 1.5% on average. Its competing phases and elements may have used any of our builds. Put on one zero, their energies agreed within 0.13 meV per atom in nine of ten, but about one magnetic run in fifty ended in another state."}, "notes": ["A learned potential took the relaxation's first steps, and DFT finished it. No distortion of lower symmetry was looked for, except any that an order of spins or orbitals brings, so the crystal may be unstable against one.", "The values with spin–orbit coupling rest on a further run, with no atom moved. All the others leave it out. In our tests on six compounds, our DFT code and VASP differed by 0.01 eV per atom on average in the coupling's effect on the formation energy.", "The hull is built from a list of measured and predicted phases of these elements, in the same method. Most of those were relaxed by a learned potential and then loosely by DFT, which in a few left the potential's cell as it was.", "In our tests the cohesive energies of 22 transition metals missed by 0.4 eV per atom on average, and a compound carries its elements' errors in proportion.", "The states at the Fermi level are averaged over about 0.1 eV.", "The formation energy is relative to bcc Ba, fcc Rh, fcc Ir and diamond Si.", "Our list of phases has no other structure of this formula, so none was compared."], "values": {"formation_energy_eV_per_atom": -0.926, "energy_above_hull_meV_per_atom": 32, "cohesive_energy_eV_per_atom": 5.71, "band_gap_eV": 0.0, "states_at_fermi_level_per_eV_per_atom": 0.21, "unenhanced_sommerfeld_coefficient_mJ_per_K2_per_mol_of_atoms": 0.5, "density_g_per_cm3": 7.88, "volume_Å3_per_atom": 20.58, "magnetic_order": "none", "formation_energy_with_spin_orbit_eV_per_atom": -0.915, "band_gap_with_spin_orbit_eV": 0.0, "states_at_fermi_level_with_spin_orbit_per_eV_per_atom": 0.22, "dimensions_of_bonding": 3, "is_polar": false, "nearest_neighbours_Å": {"Ir–Si": 2.36, "Rh–Si": 2.36, "Ba–Si": 3.46}, "neighbours": {"Ba": "8 Si at 3.46 Å, 4 Rh at 3.67 Å, 4 Ir at 3.67 Å and 4 Ba at 4.11 Å", "Rh": "4 Si at 2.36 Å, 4 Ir at 2.91 Å and 4 Ba at 3.67 Å", "Ir": "4 Si at 2.36 Å, 4 Rh at 2.91 Å and 4 Ba at 3.67 Å", "Si": "2 Rh at 2.36 Å, 2 Ir at 2.36 Å and 4 Ba at 3.46 Å"}, "shortest_distances_of_other_pairs_Å": {"Si–Si": 3.73}, "lowest_mixture_of_other_formulas": [{"formula": "BaIr2Si2", "space_group": "P2_1/c", "share_of_atoms": 0.5, "formation_energy_eV_per_atom": -0.958, "structure_is_from": "the Materials Project"}, {"formula": "BaRh2Si2", "space_group": "P2_1/c", "share_of_atoms": 0.5, "formation_energy_eV_per_atom": -0.959, "structure_is_from": "the Materials Project"}], "energy_above_that_mixture_meV_per_atom": 32}, "structure": {"cell": {"a": 4.111, "c": 12.182}, "sites": [["Ba", "2a", 0, 0, 0], ["Rh", "2c", 0, 0.5, 0.25], ["Ir", "2d", 0, 0.5, 0.75], ["Si", "4e", 0, 0, 0.3457]], "relaxed_in": "r²SCAN", "before_relaxation": {"source": "a calculated one from the Alexandria database", "space_group": "I-4m2", "cell": {"a": 4.147, "c": 12.08}, "sites": [["Ba", "2a", 0, 0, 0], ["Rh", "2c", 0, 0.5, 0.25], ["Ir", "2d", 0, 0.5, 0.75], ["Si", "4e", 0, 0, 0.3479]]}}, "notes_on_the_results": {"notes": ["No lower state came from starting with parallel or opposed spins.", "Its electrons could fill whole bands, but these overlap the next by at least 1.58 eV."]}, "run_times": {"relaxation_and_ground_state": ["The learned potential PET-MAD, first guess at the structure, which DFT may not use (5 atoms): 14 s on 4 vCPUs (AMD EPYC).", "Our DFT code, r²SCAN single point, 8 runs: from 7 s (5 atoms, 100 k-points, spin-polarised) to 24 s (10 atoms, 144 k-points, spin-polarised, light settings) on 4 vCPUs (AMD EPYC), summing to 1.8 min.", "Our DFT code, r²SCAN single point (10 atoms, 144 k-points, spin-polarised, light settings): 11 s on 16 vCPUs (AMD EPYC).", "Our DFT code, r²SCAN relaxation (5 atoms, 400 k-points, 5 steps): 12 s on 4 vCPUs (AMD EPYC).", "Our DFT code, r²SCAN single point with band energies (5 atoms, 512 k-points, bands at 187 k-points): 19 s on 4 vCPUs (AMD EPYC).", "Our DFT code, r²SCAN single point with density of states (5 atoms, 243 k-points, 1,944-point k-mesh for the density of states): 15 s on 4 vCPUs (AMD EPYC).", "Our DFT code, r²SCAN+SOC single point with density of states (5 atoms, 243 k-points, 1,944-point k-mesh for the density of states): 19 s on 16 vCPUs (AMD EPYC).", "Together these used 19 vCPU-minutes."]}}